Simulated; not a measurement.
{"formula": "Mn5Ru3", "space_group": "Cmmm", "property": "magnetocrystalline anisotropy and orbital moments", "method": {"name": "r²SCAN with spin–orbit coupling, in the projected form, by second variation, summed by tetrahedra, without the spins' canting", "program": "dft", "known_error": "On 20 ferromagnetic metals in our tests, given their measured structures and orders, it had the measured easy direction for 16 and the anisotropy constant within a factor of two for 10, but another order can reverse its sign. r²SCAN has no unique form for spins that can tilt. On 60 random magnets with small cells, in the DFT code but with smearing, older PAW data and coarser k-meshes, the spin–orbit part in its multicollinear form, which we trust less, differed from the projected form's by a median of 21%, and had the other sign for 6."}, "notes": ["The anisotropy field is 2K/M, the magnetic hardness is √(K/μ₀M²), and the bound on the energy product is for a coercivity as large as that field.", "The anisotropy is for 0 K, and includes the dipolar energy. We haven't tested the orbital moments against measurements.", "The remaining notes are on the crystal's structure and ground state.", "r²SCAN can give a metal moments that are too large, or that the real one lacks, and can choose the wrong order.", "r²SCAN's large moments on Mn made several metals' volumes over 5% too large in our tests."], "structure": {"cell": {"a": 7.564, "b": 7.332, "c": 3.901}, "sites": [["Mn", "2a", 0, 0, 0], ["Mn", "4e", 0.25, 0.25, 0], ["Mn", "4h", 0.2694, 0, 0.5], ["Ru", "2b", 0.5, 0, 0], ["Ru", "4j", 0, 0.2285, 0.5]], "relaxed_in": "r²SCAN", "starting_structure": "a calculated one from the Alexandria database"}, "values": {"anisotropy_constant_MJ_per_m3": 1.67, "anisotropy_energy_meV_per_magnetic_atom": 0.23, "easy_axis": "b", "hard_axis": "a", "direction_is_clear_of_the_k_point_error": true, "anisotropy_field_T": 12, "magnetic_hardness_parameter": 3.98, "bound_on_the_energy_product_kJ_per_m3": 26, "spin_magnetisation_T": 0.36, "orbital_moments_μB": {"spins along b": {"Mn1": 0.013, "Mn2": 0.022, "Mn3": 0.023, "Ru1": 0.016, "Ru2": 0.011}, "spins along c": {"Mn1": 0.011, "Mn2": 0.017, "Mn3": 0.027, "Ru1": 0.0, "Ru2": 0.02}}}, "ground_state": {"method": "r²SCAN", "program": "dft", "energy_above_hull_meV_per_atom": 2, "magnetic_order": "ferrimagnetic"}, "notes_on_the_results": {"notes": ["In the calculated order, spins are opposed in all of the Mn1–Mn2 pairs at 2.63 Å and in all of the Mn2–Mn3 pairs at 2.68 Å. An element's sites are numbered as they come in the structure. The real crystal's pattern can be another.", "Spin–orbit coupling is added to the collinear state by second variation. In r²SCAN the spin moments within atomic spheres are Mn1 3.54, Mn2 −3.52, Mn3 3.48, Ru1 −0.08 μB.", "The easiest direction is b. Spins along c cost 0.225 meV per magnetic atom more, and along a, the hardest, 0.519. The barrier between the first two is K = 1.67 MJ/m³, to within about 0.05 from the k-points and how they are summed.", "In meV per magnetic atom, the energy along c less that along b is made of +0.268 from spin–orbit coupling in second variation with smearing, +0.005 from removing the smearing and −0.048 from the dipolar fields between the atoms (without a sample's shape). Half the change in each element's spin–orbit energy is Mn +0.052, Ru +0.209. That splits what two elements cause together equally between them, and would add up to the first part if second order were exact.", "Orbital moments are means over a site's atoms, projected on orthogonalised (Löwdin) atomic orbitals, in second variation, and positive where parallel to the atom's spin.", "The dipolar part is summed over the spin density of the run without spin–orbit coupling. It leaves out each atom's field on itself, taking an atom to be all the points that lie nearest to it.", "In its projected form, r²SCAN sees the spin density only along the direction that is being tested, so a tilt of the spins away from that direction has no exchange field. Symmetry lets the spins cant when they lie along some of these directions. The projected form leaves out the energy of that canting, which can exceed the whole anisotropy, and reverse its sign.", "The finest k-mesh has 3,456 points. The directions' energies are summed on it by tetrahedra, which have no smearing but converge more slowly with the k-mesh. The density, the spin and orbital moments and the elements' shares have a Gaussian smearing of 0.1 eV. The PAW data and the cutoff, of 528 eV, are the defaults of the DFT code."]}, "run_times": {"this_property": ["r²SCAN single point (8 atoms, 432 k-points, spin-polarised): 24 s on 4 vCPUs (Intel Xeon).", "NumPy and SciPy, dipolar sum over the spin density: 3 s on 4 vCPUs (Intel Xeon).", "r²SCAN single point with force-theorem magnetic anisotropy, continued from the converged state (8 atoms, 432 k-points, 3,456-point k-mesh for the non-self-consistent bands, spin-polarised): 4.3 min on 4 vCPUs (Intel Xeon).", "Together these used 19 vCPU-minutes."]}}